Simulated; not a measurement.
{"formula": "NaInOSe", "space_group": "Pmc2_1", "property": "band gap", "method": {"name": "HSE06, without phonons or spin–orbit coupling, but for the values that name the coupling", "program": "dft", "known_error": "In our tests on 150 semiconductors to which it gave 1 to 4 eV, HSE06 missed the measured gap by 0.3 eV on average, and was up to about 1 eV too narrow in ionic ones."}, "notes": ["Coordinates of k are in the reciprocal axes of the conventional cell."], "values": {"band_gap_eV": 2.68, "gap_type": "indirect", "valence_top_at": "zone-boundary point k = (0, 0.5, 0)", "conduction_bottom_at": "Γ", "least_direct_gap_eV": 2.79, "least_direct_gap_at": "Γ", "band_gap_with_spin_orbit_eV": 2.67}, "structure": {"cell": {"a": 4.07, "b": 7.506, "c": 6.041}, "sites": [["Na", "2a", 0, 0.2199, 0], ["In", "2b", 0.5, 0.3778, 0.4069], ["O", "2b", 0.5, 0.3796, 0.0634], ["Se", "2a", 0, 0.1868, 0.5183]], "relaxed_in": "r²SCAN", "starting_structure": "a calculated one from the Open Quantum Materials Database"}, "ground_state": {"method": "r²SCAN", "program": "dft", "energy_above_hull_meV_per_atom": 74, "band_gap_eV": 2.13, "magnetic_order": "none"}, "notes_on_the_results": {"notes": ["The gap with spin–orbit coupling is HSE06's, less the 0.01 eV that the coupling takes from the gap in r²SCAN on this structure."]}, "run_times": {"this_property": ["HSE06 single point with band energies (8 atoms, 64 k-points, bands at 1 k-point): 22 s on 16 vCPUs (Intel Xeon).", "r²SCAN+SOC single point with band energies (8 atoms, 48 k-points, with a search for the band edges over many further k-points): 27 s on 16 vCPUs (Intel Xeon).", "Together these used 13 vCPU-minutes.", "Of these, the runs added for a study of the band edges with spin–orbit coupling (methods run: r²SCAN+SOC) used 7.2 vCPU-minutes.", "A calculation may also rest on runs that weren't added for it."]}}